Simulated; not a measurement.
{"material": "amorphous Sc₀.₉Sr₀.₁O₁.₄₅ on Si", "family": "amorphous insulators on silicon, germanium and other cubic channels", "design": {"channel": "Si", "host": "Sc", "guest": "Sr", "share": 0.1, "nitrogen": 0}, "what": "one cell of amorphous Sc₀.₉Sr₀.₁O₁.₄₅", "formula": "Sc38Sr4O61", "method": "Quenched from the melt with the learned potential PET-MAD, which also gave the vibrations, and relaxed with its cell in r²SCAN (our DFT code). The gap with vibrations is from one snapshot, so its difference from the gap at rest is noisy. A gap is at Γ. It passes over one filled level for every 20 anions, and up to as many empty ones that are spread over fewer than ten atoms. Our DFT code is version 0.2.0, and VASP is version 6.6.1, in our patched build r10. PET-MAD gives forces in two ways, as the gradient of its energy and by a quicker direct prediction, which needn't agree with it. This cell was quenched with the gradient, and the glasses in the method's own check against measurements with the direct forces. The optical permittivity is from r²SCAN in VASP.", "check_against_measurements": {"summary": "This method failed its check, against internal photoemission from one group on 12 channels and photoemission from seven groups on silicon. Between channels, a change in the insulator's conduction edge over the channel's valence edge was 0.68 eV off (root mean square), where 0.5 was allowed and predicting no change gives 0.70. A change of insulator was 0.69 eV off for electrons, against 0.64, and 0.87 for holes, against 0.92. Without silica, both were about twice as far off as predicting no change. Against internal photoemission, the conduction edges of insulators other than silica lay 0.5 eV too low on silicon, on average, and 0.5 eV too high on germanium. Barriers for holes were 0.7 eV too high on average, and Al₂O₃'s and HfO₂'s on silicon 0.9 to 2.3 eV too high. Nine of the alloy channels weren't compared, SiGe among them. The channel's gap, which the barrier for electrons subtracts, is unchecked, as are the density, the permittivity and the bonds.", "properties": {}}, "caveats": ["By our own rule, a cell is partly crystallised if its cations' strongest Bragg peak is over half a perfect crystal's. Glassy ones have 0.15 to 0.4 of it, and some lie between.", "The hybrid's gaps of these glasses can miss those of real films by about 2 eV either way. Silica's is 9.9 eV against a measured 8.9 (Afanas'ev and Stesmans, 2000)."], "quench_ps": 13.8, "partly_crystallised": false, "density_g_cm3": 3.749, "optical_permittivity_zz": 4.096, "gap_ev": {"r2scan": 4.312, "hse06": 5.5, "dielectric_dependent_pbe0": 6.205, "dielectric_dependent_pbe0_with_vibrations": 6.036}, "cations": {"Sc": {"anions_around": 5.632, "median_bond_angstrom": 2.094}, "Sr": {"anions_around": 7.5, "median_bond_angstrom": 2.547}}, "largest_force_left_ev_angstrom": 0.052, "structure_from_learned_potential": {"lattice_angstrom": [[11.106, 0.0, 0.0], [0.0, 11.106, 0.0], [0.0, 0.0, 11.106]], "sites_fractional": [["Sc", 0.7833, 0.0113, 0.6015], ["O", 0.1026, 0.3608, 0.0268], ["Sc", 0.9283, 0.6389, 0.2299], ["Sc", 0.9042, 0.0701, 0.9179], ["Sc", 0.1587, 0.4218, 0.1996], ["Sc", 0.821, 0.757, 0.4706], ["O", 0.3472, 0.2658, 0.4501], ["O", 0.7742, 0.9852, 0.0218], ["O", 0.4836, 0.57, 0.3555], ["O", 0.4131, 0.7247, 0.1172], ["O", 0.534, 0.1026, 0.4402], ["O", 0.4677, 0.4705, 0.9564], ["Sc", 0.5956, 0.9454, 0.3432], ["O", 0.8329, 0.238, 0.248], ["Sc", 0.165, 0.5622, 0.7181], ["O", 0.0712, 0.5177, 0.5446], ["O", 0.4296, 0.9986, 0.1996], ["Sc", 0.1427, 0.9808, 0.7984], ["O", 0.289, 0.9912, 0.4028], ["Sc", 0.4126, 0.6816, 0.4952], ["Sc", 0.2216, 0.3143, 0.8563], ["Sc", 0.8482, 0.048, 0.1981], ["Sr", 0.2086, 0.0993, 0.0887], ["O", 0.4851, 0.8054, 0.3605], ["O", 0.999, 0.63, 0.7644], ["O", 0.5674, 0.6252, 0.5853], ["Sc", 0.6189, 0.5651, 0.9329], ["O", 0.6491, 0.8535, 0.1801], ["O", 0.2974, 0.5672, 0.5924], ["Sc", 0.8904, 0.7732, 0.7531], ["Sr", 0.4565, 0.4838, 0.7262], ["Sc", 0.9095, 0.5152, 0.6203], ["O", 0.1853, 0.9236, 0.6402], ["Sc", 0.6972, 0.2915, 0.8904], ["Sc", 0.3829, 0.8128, 0.9548], ["Sc", 0.5894, 0.7597, 0.7128], ["O", 0.1008, 0.1534, 0.8334], ["O", 0.5661, 0.365, 0.5458], ["O", 0.9077, 0.8791, 0.6012], ["Sc", 0.5606, 0.6971, 0.2287], ["Sc", 0.1015, 0.8196, 0.0294], ["O", 0.8045, 0.6678, 0.6225], ["Sc", 0.327, 0.563, 0.0131], ["O", 0.2548, 0.7483, 0.4087], ["O", 0.7467, 0.7276, 0.8672], ["Sc", 0.6434, 0.5176, 0.4545], ["O", 0.8989, 0.4712, 0.1443], ["O", 0.6579, 0.3853, 0.042], ["O", 0.1714, 0.8892, 0.1767], ["O", 0.6728, 0.4532, 0.8066], ["Sc", 0.96, 0.2118, 0.389], ["Sc", 0.2072, 0.361, 0.5411], ["O", 0.2196, 0.7049, 0.968], ["O", 0.7845, 0.1827, 0.4986], ["O", 0.4464, 0.2513, 0.2217], ["Sr", 0.9489, 0.4762, 0.9139], ["Sr", 0.0825, 0.9097, 0.4442], ["Sc", 0.145, 0.6095, 0.4066], ["O", 0.2343, 0.4496, 0.3729], ["O", 0.5793, 0.1664, 0.9679], ["O", 0.6606, 0.935, 0.7136], ["Sc", 0.9558, 0.2804, 0.1109], ["Sc", 0.5502, 0.0533, 0.8043], ["O", 0.3239, 0.3105, 0.6849], ["O", 0.332, 0.2327, 0.9687], ["O", 0.7235, 0.9058, 0.4538], ["O", 0.0986, 0.3894, 0.7345], ["O", 0.9832, 0.0969, 0.0839], ["O", 0.7435, 0.6318, 0.3309], ["Sc", 0.4663, 0.3098, 0.0496], ["O", 0.7993, 0.4384, 0.5024], ["Sc", 0.4569, 0.2241, 0.5967], ["Sc", 0.3891, 0.1263, 0.3368], ["O", 0.0766, 0.2709, 0.2581], ["Sc", 0.41, 0.4056, 0.3219], ["O", 0.8628, 0.2542, 0.9498], ["Sc", 0.6709, 0.221, 0.3525], ["O", 0.6234, 0.3893, 0.3105], ["O", 0.6697, 0.0802, 0.238], ["O", 0.4135, 0.0692, 0.689], ["Sc", 0.7267, 0.3128, 0.619], ["O", 0.5167, 0.9307, 0.9384], ["O", 0.0996, 0.5881, 0.2283], ["Sc", 0.3224, 0.8539, 0.267], ["O", 0.869, 0.3642, 0.7197], ["O", 0.8724, 0.1025, 0.737], ["O", 0.6775, 0.626, 0.096], ["O", 0.2417, 0.9363, 0.9374], ["Sc", 0.7596, 0.7985, 0.0357], ["O", 0.9952, 0.8992, 0.8756], ["O", 0.2591, 0.4966, 0.8567], ["Sc", 0.3447, 0.9505, 0.5759], ["O", 0.0685, 0.2353, 0.5353], ["O", 0.9781, 0.7162, 0.3908], ["Sc", 0.9968, 0.2359, 0.7028], ["O", 0.4905, 0.6886, 0.8532], ["O", 0.9465, 0.0422, 0.3454], ["O", 0.3332, 0.4448, 0.152], ["Sc", 0.7252, 0.4629, 0.1816], ["O", 0.6169, 0.2091, 0.7281], ["O", 0.4383, 0.8122, 0.6247], ["Sc", 0.5802, 0.0202, 0.0825], ["O", 0.9263, 0.7589, 0.096]]}, "structure_after_r2scan": {"lattice_angstrom": [[11.097, -0.164, 0.532], [-0.164, 11.131, -0.244], [0.532, -0.244, 10.916]], "sites_fractional": [["Sc", 0.7632, 0.0214, 0.6148], ["O", 0.1217, 0.3504, 0.0303], ["Sc", 0.935, 0.6296, 0.237], ["Sc", 0.9253, 0.0613, 0.9228], ["Sc", 0.1807, 0.4138, 0.1985], ["Sc", 0.8155, 0.7614, 0.4813], ["O", 0.3571, 0.2705, 0.4435], ["O", 0.7841, 0.9804, 0.0345], ["O", 0.491, 0.5666, 0.3521], ["O", 0.4072, 0.7292, 0.1273], ["O", 0.4954, 0.0745, 0.4638], ["O", 0.495, 0.4585, 0.9354], ["Sc", 0.5949, 0.9442, 0.3566], ["O", 0.8421, 0.231, 0.2629], ["Sc", 0.164, 0.5587, 0.7324], ["O", 0.0678, 0.5096, 0.5575], ["O", 0.436, 0.9885, 0.1976], ["Sc", 0.1873, 0.9979, 0.7895], ["O", 0.2725, 0.9957, 0.394], ["Sc", 0.4037, 0.6758, 0.4962], ["Sc", 0.219, 0.3089, 0.8552], ["Sc", 0.8493, 0.0476, 0.2107], ["Sr", 0.2141, 0.0984, 0.1078], ["O", 0.47, 0.8121, 0.3741], ["O", 0.9973, 0.629, 0.7763], ["O", 0.5733, 0.6453, 0.5673], ["Sc", 0.6455, 0.5679, 0.8976], ["O", 0.6517, 0.8539, 0.1908], ["O", 0.2974, 0.5524, 0.595], ["Sc", 0.9044, 0.7803, 0.7568], ["Sr", 0.4573, 0.4819, 0.7147], ["Sc", 0.8945, 0.5161, 0.6333], ["O", 0.1816, 0.9192, 0.6309], ["Sc", 0.7384, 0.2641, 0.88], ["Sc", 0.3811, 0.8228, 0.9712], ["Sc", 0.5624, 0.7786, 0.7093], ["O", 0.0956, 0.1492, 0.8266], ["O", 0.5712, 0.35, 0.5172], ["O", 0.8901, 0.8931, 0.6106], ["Sc", 0.5477, 0.7002, 0.2272], ["Sc", 0.1061, 0.8205, 0.0193], ["O", 0.8185, 0.673, 0.6283], ["Sc", 0.3555, 0.5703, 0.9953], ["O", 0.2488, 0.7424, 0.417], ["O", 0.7576, 0.7361, 0.8739], ["Sc", 0.6483, 0.5205, 0.4444], ["O", 0.8958, 0.4631, 0.1528], ["O", 0.7315, 0.4275, 0.9733], ["O", 0.1752, 0.8806, 0.1742], ["O", 0.6748, 0.4876, 0.7334], ["Sc", 0.9593, 0.2119, 0.4018], ["Sc", 0.2095, 0.3626, 0.5395], ["O", 0.2291, 0.7031, 0.964], ["O", 0.7773, 0.1835, 0.5103], ["O", 0.3841, 0.2407, 0.1969], ["Sr", 0.9563, 0.4761, 0.9321], ["Sr", 0.0727, 0.9138, 0.4514], ["Sc", 0.1349, 0.6041, 0.4118], ["O", 0.2421, 0.4506, 0.3717], ["O", 0.5942, 0.1783, 0.9815], ["O", 0.6165, 0.9553, 0.7107], ["Sc", 0.9676, 0.2789, 0.1219], ["Sc", 0.5026, 0.0788, 0.8234], ["O", 0.3148, 0.3096, 0.6787], ["O", 0.3495, 0.2097, 0.9304], ["O", 0.7184, 0.9077, 0.4604], ["O", 0.0931, 0.3866, 0.7542], ["O", 0.9922, 0.0922, 0.0912], ["O", 0.7514, 0.6273, 0.3238], ["Sc", 0.4557, 0.3046, 0.0302], ["O", 0.802, 0.4377, 0.4936], ["Sc", 0.447, 0.2139, 0.5941], ["Sc", 0.3875, 0.1194, 0.331], ["O", 0.0812, 0.2717, 0.264], ["Sc", 0.4137, 0.3991, 0.3101], ["O", 0.885, 0.2469, 0.9638], ["Sc", 0.682, 0.2389, 0.3634], ["O", 0.615, 0.3746, 0.2706], ["O", 0.6596, 0.0904, 0.2553], ["O", 0.369, 0.0636, 0.7016], ["Sc", 0.7093, 0.3304, 0.6256], ["O", 0.5127, 0.946, 0.9438], ["O", 0.1024, 0.5689, 0.2338], ["Sc", 0.3147, 0.8487, 0.268], ["O", 0.8554, 0.3554, 0.7332], ["O", 0.8412, 0.1143, 0.7669], ["O", 0.6637, 0.6303, 0.0878], ["O", 0.2497, 0.9403, 0.9403], ["Sc", 0.7721, 0.7911, 0.0475], ["O", 0.0125, 0.9007, 0.8719], ["O", 0.2691, 0.4905, 0.8579], ["Sc", 0.348, 0.9434, 0.5564], ["O", 0.0671, 0.2338, 0.542], ["O", 0.9777, 0.7141, 0.3984], ["Sc", 0.99, 0.2356, 0.714], ["O", 0.4852, 0.6881, 0.8625], ["O", 0.9468, 0.0418, 0.3506], ["O", 0.3564, 0.4552, 0.1372], ["Sc", 0.7206, 0.4748, 0.1525], ["O", 0.588, 0.2192, 0.7277], ["O", 0.4107, 0.8043, 0.6378], ["Sc", 0.595, 0.0206, 0.0849], ["O", 0.9347, 0.7418, 0.0956]]}, "run_times": ["r²SCAN and HSE06 on the channel's crystal in our DFT code (8 atoms): 26 s on 16 vCPUs (Intel Xeon).", "melt and quench of the insulator on the channel with PET-MAD, 10 runs (224 atoms): 611 to 2,261 s each on 16 vCPUs (AMD EPYC, Intel Xeon).", "r²SCAN relaxation of the stack in our DFT code, 10 runs (224 atoms): 129 to 383 s each on 16 vCPUs (AMD EPYC, Intel Xeon).", "melt, quench and vibrations of the glass with PET-MAD, on its energy's gradient, 6 runs (103 atoms): 3,755 to 3,875 s each on 4 vCPUs (AMD EPYC).", "r²SCAN relaxation of the glass in our DFT code, 6 runs (103 atoms): 94 to 370 s each on 16 vCPUs (AMD EPYC, Intel Xeon).", "levels of the glass in our DFT code, once with HSE06 and twice with dielectric-dependent PBE0, 6 runs (103 atoms): 201 to 324 s each on 16 vCPUs (AMD EPYC)."]}